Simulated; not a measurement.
{"formula": "MgNi2O4", "space_group": "I4_1/amd", "property": "band gap and magnetic moments under pressure", "method": {"name": "r²SCAN+U (U = 2.4 eV on Ni), from cells of slightly less and more volume with the shape and atoms relaxed, at 0 K", "program": "dft", "known_error": "In our tests of r²SCAN on nine mostly stiff crystals without moments, the gap's dE/d ln V was on average 1.0 eV from the measured one and its dE/dP 7 meV per GPa, though a soft crystal's error per GPa can be many times that, and those tests say nothing of a magnet's slopes."}, "notes": ["The remaining notes are on the crystal's structure and ground state.", "In our tests on oxides, the gap in r²SCAN with a U missed measured ones by 0.5 eV on average, and was about as often too wide as too narrow.", "r²SCAN+U can choose the wrong magnetic order, or give one to a crystal that really has none."], "caution": "Some of these results are doubtful; see the notes after them.", "structure": {"origin_choice": 2, "cell": {"a": 5.611, "c": 8.863}, "sites": [["Mg", "4a", 0, 0.75, 0.125], ["Ni", "8d", 0, 0, 0.5], ["O", "16h", 0, 0.0248, 0.2615]], "relaxed_in": "r²SCAN+U (U = 2.4 eV on Ni)", "starting_structure": "a calculated one from the Materials Project"}, "values": {"gap_slope_with_pressure_meV_per_GPa": 0.0, "gap_slope_with_log_volume_eV": 0.0, "least_direct_gap_slope_with_log_volume_eV": -0.05, "log_moment_slope_with_log_volume": 0.98, "hydrostatic_bulk_modulus_GPa": 168}, "ground_state": {"method": "r²SCAN+U", "program": "dft", "energy_above_hull_meV_per_atom": 37, "band_gap_eV": 0.24, "magnetic_order": "ferromagnetic"}, "notes_on_the_results": {"notes": ["With 1% less and more volume (steps of 0.01 in ln V), and the shape and atoms relaxed, in the same magnetic order, the pressure changes by +1.72 and −1.64 GPa, which is a bulk modulus of 168 GPa. Each 1% of volume changes a by 0.31% and c by 0.38%.", "The r²SCAN+U gap changes by 0 meV when squeezed and by 0 meV when stretched, so dE/d ln V is 0.00 eV and dE/dP is 0.0 meV per GPa.", "The least direct gap changes by 0 meV when squeezed and by −1 meV when stretched, so its dE/d ln V is −0.05 eV and its dE/dP is 0.3 meV per GPa.", "The integral of the spin density's size, which is 0.35 μB per atom, changes by −0.95% when squeezed and by +1.00% when stretched, so d ln m/d ln V is 0.98. The net moment doesn't change.", "A slope of under 1 eV in the volume is within the method's error, so even its sign is unsure.", "The remaining notes are on the crystal's structure and ground state.", "Another structure of this formula, one from our own calculations in space group Imma, lies 34 meV per atom below the crystal.", "The gap depends on the magnetic order: on the k-points of the final runs in r²SCAN+U, an order with opposed spins at +3.9 meV per Ni has a gap about 0.4 eV wider than the given order's."]}, "run_times": {"this_property": ["r²SCAN+U relaxation in a fixed cell, 5 runs (14 atoms, 7×7×7 k-mesh, spin-polarised): from 11 s (1 step) to 21 s (4 steps) on 16 vCPUs (AMD EPYC), summing to 75 s.", "r²SCAN+U single point with band energies, 3 runs (14 atoms, 7×7×7 k-mesh, bands at 95 k-points, spin-polarised): 12 to 16 s each on 16 vCPUs (AMD EPYC), summing to 44 s.", "Together these used 32 vCPU-minutes."]}}